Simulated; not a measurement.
{"formula": "Mg3(PO4)2", "space_group": "P2_1/c", "property": "refractive index and optical absorption", "method": {"name": "r²SCAN by independent particles, moved to HSE06's gap, without excitons, local fields, phonons or spin–orbit coupling", "program": "dft", "known_error": "In our tests on 54 crystals with direct gaps over 1.2 eV, it missed the refractive index measured below the gap by 3% on average, while Abbe numbers were about a quarter too high, and absorption near the edge was often only half the measured."}, "notes": ["The onsets share the error of HSE06's gap. In our tests on 19 crystals other than halides to which it gave over 6 eV, HSE06 missed the measured gap, mostly an edge of absorption, by 0.65 eV on average, and was usually too narrow.", "The remaining notes are on the crystal's structure and ground state.", "A crystal with this formula and space group has been made, but this one began from another, predicted structure, and needn't have the same arrangement of atoms.", "The gap in r²SCAN is typically 20 to 30% too narrow, by our tests."], "caution": "The crystal's structure or ground state is in some doubt; see the notes after the results.", "structure": {"cell": {"a": 5.545, "b": 9.137, "c": 5.7, "beta": 106.91}, "sites": [["Mg", "2a", 0, 0, 0], ["Mg", "4e", 0.3539, 0.1408, 0.6004], ["P", "4e", 0.2275, 0.6413, 0.0692], ["O", "4e", 0.0082, 0.2379, 0.497], ["O", "4e", 0.2343, 0.5308, 0.2766], ["O", "4e", 0.2558, 0.5418, 0.8536], ["O", "4e", 0.4721, 0.7317, 0.1308]], "relaxed_in": "r²SCAN", "starting_structure": "a calculated one from the Alexandria database"}, "values": {"refractive_index_at_long_wavelengths": 1.61, "electronic_permittivity": 2.59, "refractive_index_at_589_nm": 1.62, "refractive_index_at_589_nm_by_polarisation": {"nearly perpendicular to the ab plane": 1.6, "along b": 1.63, "at 7° from a": 1.63}, "birefringence_at_long_wavelengths": 0.023, "birefringence_at_589_nm": 0.023, "abbe_number": 86, "onset_of_direct_absorption_at_1_per_μm_eV": 7.72, "onset_above_band_gap_eV": 0.67, "onset_of_direct_absorption_at_10_per_μm_eV": 8.63, "direct_absorption_at_589_nm_per_μm": 0, "efficiency_of_an_ideal_solar_cell_0.5_μm_thick_by_direct_absorption_percent": 0.0}, "measured": ["Measured: refractive index 1.544 (farringtonite, at 589 nm, middle principal value).", "Measured: refractive index 1.559 (farringtonite, at 589 nm, greatest principal value)."], "ground_state": {"method": "r²SCAN", "program": "dft", "energy_above_hull_meV_per_atom": 53, "magnetic_order": "none"}, "notes_on_the_results": {"notes": ["Every transition is moved up by 1.13 eV, which makes the least direct gap 7.25 eV, as in HSE06. The band gap in HSE06 is 7.05 eV, and without phonons nothing is absorbed between the two.", "The transition across r²SCAN's least direct gap, at Γ, is forbidden or nearly so: its Kane energy 2|p|²/m is under 0.01 eV. The first transition at that point whose mean Kane energy is 1 eV or more lies 0.95 eV higher.", "Direct absorption that is under 1 per μm, but can still matter in a thick piece, begins at the least direct gap of 7.25 eV.", "Some polarisation reaches 1 per μm at 7.43 eV, and at 8.01 eV all of them do, a spread of 0.58 eV. The first polarisation lies nearly perpendicular to the ab plane and the last along b, 90° apart.", "The remaining notes are on the crystal's structure and ground state.", "The crystal lies 53 meV per atom above another structure of this formula, a measured one (COD 2017953) in space group P2_1/c too but with its atoms arranged differently."]}, "run_times": {"this_property": ["HSE06 single point with band energies (26 atoms, 18 k-points, bands at 7 k-points): 16 s on 16 vCPUs (Intel Xeon).", "r²SCAN single point with independent-particle optics (26 atoms, 60 k-points, 158 bands, k·p interpolation between the k-points): 41 s on 4 vCPUs (AMD EPYC).", "r²SCAN single point with independent-particle optics (26 atoms, 60 k-points, 1 k-point for the optics, 48 empty bands): 17 s on 4 vCPUs (AMD EPYC).", "Together these used 8.1 vCPU-minutes."]}}